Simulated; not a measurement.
{"material": "amorphous SiO₂/largely crystalline HfO₂ with an oxide layer of 75% V and 25% Sr", "family": "dipole layers between amorphous silica and largely crystalline hafnia", "design": {"dopant": "V", "codopant": "Sr", "share": 25}, "added_cations_1e14_per_cm2": {"Sr": 1.81, "V": 5.44}, "method": "Learned potentials made this structure. NEP89 quenched the two films, and PET-MAD relaxed them, and then, with every mass set to 25 u, melted the middle of the stack at 5000 K, held it at 3200 K for 4.5 ps, cooled it to 1400 K in 9 ps and then to 100 K, and relaxed it. r²SCAN at 500 eV (PAW, Γ point, dipole correction) then relaxed it for up to 12 steps, towards 0.12 eV/Å. Atoms tagged 0 stayed where the potentials put them, and those tagged 2 moved as one body. The undoped stacks' and crystalline oxides' values were calculated beforehand in the DFT code, with the same PAW files. A threshold shift is the vacuum step of a blank, which is the same stack with a layer of HfO₂, less this stack's.", "check_against_measurements": "This method missed its check: for six elements, differences between mean shifts were 0.32 V off, where 0.25 was allowed and predicting no change gives 0.44. That supports a large change's direction, and not its size. The other quantities are unchecked. Measured with Sr alone, in other stacks: the most negative of five caps of unknown dose (Kirsch et al., Applied Physics Letters, 2008), whose shifts were 0.25 to 0.6 V in size (Sivasubramani et al., VLSI Symposium 2007). No measured shift was compared for V.", "limits": "There is no silicon channel, gate metal or fixed charge, and the layer was put at the interface by hand. The potentials have no explicit long-range electrostatics. PET-MAD's energies favour large dipoles more than r²SCAN's do, so it probably exaggerates differences between layers. The slab's free faces can set its gap. The melt's height is fixed by an assumed volume for each oxide, which the added thickness mostly repeats.", "note": "This is one small glass. Its step scatters from glass to glass by 0.6 to 1.2 V, depending on the layer, so only the mean of many is a prediction. A state's shares are as the DFT code divides it among the atoms, and another division would give other shares.", "zero_of_the_shifts": "The blank only adds HfO₂ to HfO₂, which should shift nothing, yet its vacuum step lies 0.26 ± 0.05 V from that of the stack with no layer, for an unknown cause. So the zero of these shifts is unsure by about that much, and those from the blank were mostly more negative than the measured ones.", "threshold_shift_of_all_cells_V": {"mean": -0.378, "standard_error": 0.071, "cells": 126, "mean_from_the_stack_with_no_layer": -0.111}, "r2SCAN": {"vacuum_step_hafnia_less_silica_eV": 1.025, "slab_gap_eV": 1.629, "highest_filled_state_shares": {"Si": 0.0, "O": 0.95, "Hf": 0.04, "V": 0.0, "Sr": 0.0}, "lowest_empty_state_shares": {"Si": 0.01, "O": 0.27, "Hf": 0.01, "V": 0.71, "Sr": 0.0}, "threshold_shift_V": -1.421, "largest_force_left_eV_per_angstrom": 0.116, "dopants": {"Sr": {"effective_coordination_number": 5.58, "oxygen_bond_angstrom": 2.585, "share_of_its_oxygens_on_Si": 0.33, "share_of_its_oxygens_on_Hf": 0.5}, "V": {"effective_coordination_number": 3.88, "oxygen_bond_angstrom": 1.726, "share_of_its_oxygens_on_Si": 0.18, "share_of_its_oxygens_on_Hf": 0.5}}, "Si_O_Si_bridges": 45, "oxygens_on_one_Si": 6, "O_O_bonds": 0}, "structure_from_the_learned_potentials": {"cell_angstrom": [10.5, 10.5, 31.0], "elements": "Si O O Si Si Si Si O O Si Si O Si O O O O O O Si O O Si O O O O Si O Si O Si O O O O O O Si O O O Si O Si O Si Si O Si O Si Si O O Si O O O O O O O Si O Si O O O O O O O O O O Hf O O O O O O Hf Hf O Hf Hf Hf Hf O Hf O O Hf Hf Hf O O O O O O Hf Hf O O O O O O O Hf O O Hf O O O O O Hf O Hf O O O O O O O Hf O Hf O Hf Hf O O O Hf O Hf Hf O O O O O O O V O O O V V O Sr O O V O V O O O Sr V", "tags": "1110011111001010100011011001101010001010101110000111001010011011011101011112112112111111121112112111212211211121221112212111221212211211211122111111111111111111111111111", "positions_angstrom": [[2.227, 10.154, 12.982], [3.188, 4.971, 10.57], [3.328, 9.19, 12.281], [3.596, 3.694, 6.711], [5.059, 10.08, 8.531], [5.829, 3.858, 11.854], [9.859, 4.227, 14.746], [1.763, 9.512, 14.356], [7.85, 8.336, 14.598], [2.423, 4.936, 14.701], [6.963, 6.134, 8.298], [6.933, 4.547, 8.589], [0.508, 9.305, 10.76], [4.485, 0.013, 5.32], [4.609, 2.655, 16.254], [4.47, 0.942, 7.834], [1.89, 3.492, 12.191], [0.477, 1.61, 7.978], [4.698, 9.013, 7.383], [1.615, 8.083, 7.17], [9.688, 3.703, 13.19], [10.149, 6.0, 9.442], [4.222, 6.594, 6.664], [8.646, 3.679, 10.604], [7.175, 3.776, 12.798], [10.227, 4.294, 7.32], [6.672, 10.283, 8.697], [3.464, 8.736, 10.745], [0.764, 5.087, 14.783], [5.058, 1.201, 6.317], [2.956, 0.118, 19.307], [3.952, 9.093, 5.919], [10.173, 10.326, 9.823], [4.401, 7.62, 5.383], [2.312, 8.982, 5.96], [0.42, 6.954, 7.097], [0.866, 10.16, 12.075], [8.428, 6.353, 7.596], [3.025, 3.69, 9.556], [5.656, 6.439, 7.406], [1.91, 8.617, 10.229], [4.059, 3.789, 8.258], [3.157, 2.466, 12.063], [3.308, 2.327, 10.43], [7.432, 3.34, 9.546], [4.502, 2.638, 5.867], [7.608, 0.792, 7.798], [0.862, 3.185, 7.795], [8.03, 2.126, 8.67], [5.859, 6.958, 11.004], [6.534, 4.401, 16.107], [10.092, 6.45, 10.96], [9.959, 5.845, 7.836], [2.048, 3.235, 6.694], [10.029, 8.06, 11.206], [10.395, 0.1, 8.231], [4.327, 7.388, 10.645], [1.39, 3.783, 9.221], [3.802, 5.15, 6.062], [4.295, 9.843, 9.911], [2.882, 1.138, 12.922], [8.996, 0.065, 7.369], [2.894, 5.606, 13.279], [2.245, 5.054, 11.899], [0.916, 9.347, 7.97], [8.607, 4.233, 12.13], [6.155, 3.002, 10.501], [6.819, 6.98, 9.68], [6.688, 1.162, 6.482], [0.948, 5.988, 11.71], [2.917, 7.122, 7.578], [5.742, 5.426, 11.504], [4.114, 10.338, 21.86], [1.847, 7.989, 18.95], [9.777, 9.662, 20.619], [6.851, 0.229, 25.68], [5.593, 7.143, 18.371], [9.773, 9.601, 15.619], [8.781, 6.006, 24.04], [1.501, 8.338, 21.327], [4.382, 8.352, 17.08], [10.045, 3.965, 23.298], [6.937, 7.166, 16.786], [10.32, 1.742, 17.306], [1.211, 9.696, 19.766], [10.066, 5.442, 20.764], [2.756, 1.91, 19.966], [8.479, 8.09, 20.055], [0.264, 2.298, 22.343], [5.379, 5.806, 24.549], [9.27, 7.501, 21.922], [5.698, 2.123, 22.657], [7.039, 6.548, 19.872], [3.692, 9.397, 24.508], [5.678, 9.752, 20.866], [10.409, 5.885, 22.708], [7.718, 7.584, 23.333], [4.047, 2.466, 21.504], [1.232, 1.108, 15.768], [6.624, 2.465, 17.981], [6.764, 4.807, 25.523], [0.945, 5.212, 18.176], [0.484, 7.507, 23.804], [5.611, 9.848, 24.489], [3.093, 7.206, 20.552], [7.041, 8.549, 21.614], [7.525, 2.672, 23.59], [6.4, 6.01, 22.716], [5.743, 4.997, 18.52], [3.866, 7.539, 22.362], [2.103, 2.469, 23.424], [8.672, 0.628, 17.529], [2.856, 0.541, 23.252], [6.177, 7.876, 24.66], [6.568, 0.931, 20.354], [8.098, 9.19, 17.097], [6.94, 8.981, 18.856], [6.497, 0.261, 22.872], [4.737, 4.093, 23.526], [9.29, 8.128, 18.234], [3.625, 6.537, 25.051], [3.028, 4.057, 22.5], [3.933, 5.283, 20.995], [2.116, 6.593, 17.494], [8.66, 9.263, 23.951], [10.004, 0.797, 23.395], [1.584, 3.501, 20.99], [9.016, 2.393, 25.629], [0.696, 10.2, 17.721], [1.952, 5.632, 23.017], [4.572, 1.283, 24.076], [0.139, 4.046, 19.54], [9.186, 3.202, 18.382], [8.294, 0.922, 24.51], [4.698, 8.218, 19.92], [10.352, 9.218, 22.691], [8.418, 4.048, 24.724], [9.437, 2.504, 20.858], [1.523, 0.793, 21.419], [4.145, 2.944, 18.83], [2.575, 7.665, 23.807], [1.57, 9.596, 23.556], [7.799, 2.313, 19.716], [5.938, 5.266, 20.926], [4.563, 3.163, 12.571], [6.726, 3.482, 20.969], [6.326, 10.224, 16.361], [2.204, 2.962, 17.124], [2.68, 3.319, 14.621], [9.629, 2.963, 15.697], [6.109, 6.198, 14.27], [7.065, 5.869, 15.503], [6.911, 0.016, 13.42], [3.064, 5.678, 15.932], [3.704, 6.335, 18.638], [0.899, 9.703, 16.049], [5.305, 3.478, 17.742], [6.482, 8.038, 12.039], [10.175, 7.53, 14.128], [5.031, 8.875, 14.43], [1.22, 8.004, 16.243], [6.608, 8.925, 13.598], [3.63, 0.324, 16.003], [4.778, 9.588, 16.014], [8.81, 5.485, 14.946], [0.917, 2.046, 18.981], [8.889, 5.85, 11.896], [7.079, 1.993, 15.464], [2.846, 2.149, 15.922]]}, "structure_after_r2SCAN": {"cell_angstrom": [10.5, 10.5, 31.0], "elements": "Si O O Si Si Si Si O O Si Si O Si O O O O O O Si O O Si O O O O Si O Si O Si O O O O O O Si O O O Si O Si O Si Si O Si O Si Si O O Si O O O O O O O Si O Si O O O O O O O O O O Hf O O O O O O Hf Hf O Hf Hf Hf Hf O Hf O O Hf Hf Hf O O O O O O Hf Hf O O O O O O O Hf O O Hf O O O O O Hf O Hf O O O O O O O Hf O Hf O Hf Hf O O O Hf O Hf Hf O O O O O O O V O O O V V O Sr O O V O V O O O Sr V", "tags": "1110011111001010100011011001101010001010101110000111001010011011011101011112112112111111121112112111212211211121221112212111221212211211211122111111111111111111111111111", "positions_angstrom": [[2.294, 10.259, 13.041], [3.197, 5.05, 10.51], [3.404, 9.294, 12.345], [3.596, 3.694, 6.711], [5.059, 10.08, 8.531], [5.92, 3.863, 11.865], [10.157, 4.439, 14.783], [1.922, 9.757, 14.495], [8.305, 8.278, 14.342], [2.73, 5.224, 14.693], [6.963, 6.134, 8.298], [6.933, 4.547, 8.589], [0.544, 9.348, 10.8], [4.485, 0.013, 5.32], [4.984, 3.347, 16.62], [4.47, 0.942, 7.834], [2.018, 3.664, 12.294], [0.477, 1.61, 7.978], [4.698, 9.013, 7.383], [1.615, 8.083, 7.17], [9.762, 3.814, 13.296], [10.197, 5.997, 9.436], [4.222, 6.594, 6.664], [8.702, 3.67, 10.633], [7.253, 3.858, 12.816], [10.227, 4.294, 7.32], [6.672, 10.283, 8.697], [3.513, 8.8, 10.815], [1.076, 5.25, 14.674], [5.058, 1.201, 6.317], [3.329, 0.386, 19.594], [3.952, 9.093, 5.919], [10.257, 10.399, 9.846], [4.401, 7.62, 5.383], [2.312, 8.982, 5.96], [0.42, 6.954, 7.097], [0.889, 10.079, 12.2], [8.428, 6.353, 7.596], [3.022, 3.736, 9.558], [5.656, 6.439, 7.406], [1.968, 8.708, 10.276], [4.059, 3.789, 8.258], [3.216, 2.575, 12.09], [3.307, 2.405, 10.46], [7.483, 3.353, 9.566], [4.502, 2.638, 5.867], [7.608, 0.792, 7.798], [0.862, 3.185, 7.795], [8.03, 2.126, 8.67], [5.869, 6.948, 11.018], [7.134, 4.936, 16.622], [10.161, 6.495, 10.955], [9.959, 5.845, 7.836], [2.048, 3.235, 6.694], [10.042, 8.102, 11.108], [10.395, 0.1, 8.231], [4.34, 7.432, 10.702], [1.39, 3.783, 9.221], [3.802, 5.15, 6.062], [4.33, 9.873, 9.927], [2.855, 1.259, 12.907], [8.996, 0.065, 7.369], [3.133, 5.814, 13.203], [2.366, 5.208, 11.905], [0.916, 9.347, 7.97], [8.699, 4.272, 12.166], [6.226, 2.988, 10.524], [6.798, 6.985, 9.667], [6.688, 1.162, 6.482], [1.049, 6.119, 11.712], [2.917, 7.122, 7.578], [5.743, 5.409, 11.477], [4.67, 10.951, 22.051], [2.343, 8.29, 19.2], [10.271, 10.077, 21.036], [7.429, 0.608, 26.028], [6.198, 7.606, 18.658], [10.089, 9.894, 15.945], [9.358, 6.385, 24.388], [2.0, 8.709, 21.584], [5.119, 8.959, 17.328], [10.623, 4.344, 23.646], [7.582, 7.666, 17.072], [10.994, 2.227, 17.614], [1.606, 9.954, 19.978], [10.712, 5.848, 21.108], [3.299, 2.123, 20.44], [9.034, 8.447, 20.49], [0.819, 2.687, 22.698], [5.956, 6.185, 24.897], [9.841, 7.87, 22.289], [6.272, 2.52, 22.996], [7.616, 6.947, 20.172], [4.269, 9.776, 24.856], [6.278, 10.16, 21.197], [10.996, 6.265, 23.073], [8.295, 7.963, 23.682], [4.686, 2.969, 21.793], [1.829, 1.381, 16.01], [6.984, 2.883, 18.417], [7.341, 5.186, 25.871], [1.591, 5.58, 18.527], [1.061, 7.886, 24.152], [6.189, 10.227, 24.837], [3.645, 7.627, 20.83], [7.584, 8.919, 21.973], [8.102, 3.051, 23.938], [6.949, 6.41, 23.041], [6.207, 5.402, 18.99], [4.366, 8.051, 22.634], [2.68, 2.848, 23.772], [9.194, 1.199, 18.067], [3.433, 0.92, 23.6], [6.754, 8.255, 25.008], [7.22, 1.305, 20.691], [8.697, 9.777, 17.644], [7.484, 9.433, 19.262], [7.074, 0.64, 23.22], [5.314, 4.472, 23.874], [9.92, 8.661, 18.72], [4.202, 6.916, 25.4], [3.607, 4.443, 22.828], [4.487, 5.753, 21.302], [2.654, 6.947, 17.702], [9.237, 9.642, 24.299], [10.581, 1.176, 23.743], [2.169, 3.84, 21.353], [9.593, 2.772, 25.977], [1.09, 10.651, 17.955], [2.529, 6.011, 23.365], [5.149, 1.662, 24.424], [0.756, 4.432, 19.898], [9.81, 3.663, 18.655], [8.871, 1.301, 24.858], [5.27, 8.617, 20.217], [10.932, 9.623, 23.047], [8.995, 4.428, 25.073], [10.04, 2.907, 21.15], [2.035, 1.157, 21.804], [4.456, 3.35, 19.163], [3.152, 8.044, 24.155], [2.147, 9.975, 23.904], [8.421, 2.683, 19.978], [6.51, 5.646, 21.237], [4.658, 3.169, 12.571], [7.35, 3.886, 21.26], [7.081, 10.656, 16.48], [2.425, 3.43, 17.154], [3.176, 3.636, 14.72], [10.09, 3.255, 15.868], [6.358, 6.511, 14.743], [7.546, 6.328, 15.791], [7.469, -0.148, 12.965], [3.22, 6.119, 15.895], [4.316, 6.817, 18.703], [1.262, 10.073, 16.285], [5.675, 3.94, 18.201], [6.512, 7.93, 12.093], [10.612, 7.823, 14.34], [5.579, 9.312, 14.605], [1.698, 8.453, 16.583], [6.993, 8.932, 13.507], [4.394, 0.918, 16.083], [5.48, 10.09, 16.145], [9.168, 5.724, 15.042], [1.576, 2.475, 19.27], [8.971, 5.862, 11.859], [7.651, 2.551, 16.089], [3.359, 2.6, 16.128]]}, "run_times": ["melt and quench of 2 cells with the learned potential PET-MAD, 64 runs (169 atoms): 2,301 to 7,429 s each on 4 vCPUs (AMD EPYC, Intel Xeon).", "r²SCAN relaxation, 128 runs (169 atoms): 111 to 795 s each on 16 vCPUs (AMD EPYC, Intel Xeon).", "HSE06 single point, 4 runs (169 atoms): 723 to 1,147 s each on 16 vCPUs (AMD EPYC, Intel Xeon)."]}